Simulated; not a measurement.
{"formula": "Y3Rh7Pd2", "space_group": "R-3m", "property": "electric field gradients and quadrupole couplings", "method": {"name": "r²SCAN", "program": "our DFT code", "known_error": "In our tests on 74 crystals, 83 quadrupole couplings of various elements lay typically 10% from the measured ones, and within 25% four times in five, though small ones can be far off."}, "notes": ["The gradients are for atoms at rest. Vzz is the tensor's principal value of largest size. A coupling is the size of eQVzz/h, for the isotope's tabulated quadrupole moment Q (Stone, IAEA, INDC(NDS)-0833, 2021). A site's number counts its element's sites in the structure's order.", "The gradient at Pd is what is left of large parts that cancel. In our repeats of gradients over 0.3 × 10²¹ V/m² that passed our other checks, our DFT code's and VASP's sizes differed by over a quarter at 3 of 36 sites of Pd and 12 of 55 of Pt."], "caution": "Some of these results are doubtful; see the notes after them.", "values": {"sites": {"Y1": {"Vzz_1e21_V_per_m2": 7.24, "asymmetry": 0.0}, "Y2": {"Vzz_1e21_V_per_m2": 1.44, "asymmetry": 0.0}, "Rh1": {"Vzz_1e21_V_per_m2": -2.19, "asymmetry": 0.0}, "Rh2": {"Vzz_1e21_V_per_m2": null}, "Pd": {"Vzz_1e21_V_per_m2": -3.98, "asymmetry": 0.0, "Vzz_axis": "along c", "isotope": "105Pd", "quadrupole_coupling_size_MHz": 63.5, "highest_NQR_line_MHz": 19.0}}}, "structure": {"cell": {"a": 5.234, "c": 26.204}, "sites": [["Y", "3a", 0, 0, 0], ["Y", "6c", 0, 0, 0.1394], ["Rh", "3b", 0, 0, 0.5], ["Rh", "18h", 0.1654, 0.8346, 0.2488], ["Pd", "6c", 0, 0, 0.3333]], "relaxed_in": "r²SCAN", "starting_structure": "a guess, made by putting other elements into a known structure and scaling its cell"}, "ground_state": {"method": "r²SCAN", "program": "our DFT code", "energy_above_hull_meV_per_atom": 29, "magnetic_order": "none"}, "notes_on_the_results": {"notes": ["In 10²¹ V/m², Vzz comes out as −1.95 (asymmetry 0.97) at Rh2. That isn't given as a value, since it changes much with the k-points.", "By Löwdin's projections, Pd's d orbitals hold 9.27 electrons, and dxy + dx²−y² − (dxz + dyz)/2 − dz² is +0.15, with z along the axis of Vzz. These counts move charge from anions to cations, so they compare only between sites with like neighbours, and to about 0.03 electron. A positive imbalance makes Vzz more positive, but uneven p orbitals, which aren't counted, often outweigh it.", "At Y1, Y2 and Rh1, a coarser mesh of k-points may change the gradient by up to a quarter, or by 0.04 × 10²¹ V/m² where it is small.", "Where the asymmetry is near 1, Vzz's sign and axis say little."]}, "run_times": {"this_property": ["Our DFT code, r²SCAN single point with electric field gradients (12 atoms, 864 k-points): 8 s on 16 vCPUs (AMD EPYC).", "Our DFT code, r²SCAN single point with electric field gradients (12 atoms, 500 k-points): 37 s on 4 vCPUs (Intel Xeon).", "Our DFT code, r²SCAN single point (12 atoms, 500 k-points): 60 s on 4 vCPUs (Intel Xeon).", "Together these used 8.6 vCPU-minutes."]}}